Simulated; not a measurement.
{"formula": "Fe3Co4", "space_group": "R3m", "property": "relaxed structure and formation energy", "method": {"name": "r²SCAN", "program": "dft", "known_error": "On magnetic metals in our tests, it missed measured formation enthalpies by 0.08 eV per atom and volumes by 2% on average. Its competing phases and elements may have used any of our builds. Put on one zero, their energies agreed within 0.13 meV per atom in nine of ten, but about one magnetic run in fifty ended in another state."}, "notes": ["A learned potential took the relaxation's first steps, and DFT finished it. No distortion of lower symmetry was looked for, except any that an order of spins or orbitals brings, so the crystal may be unstable against one.", "The hull is built from a list of measured and predicted phases of these elements, in the same method. Most of those were relaxed by a learned potential and then loosely by DFT, which in a few left the potential's cell as it was.", "In our tests the cohesive energies of 22 transition metals missed by 0.4 eV per atom on average, and a compound carries its elements' errors in proportion.", "The states at the Fermi level are averaged over about 0.1 eV.", "A label such as Fe1 counts that element's sites, in the structure's order.", "The formation energy is relative to ferromagnetic bcc Fe and ferromagnetic fcc Co (lower in r²SCAN than its usual form).", "r²SCAN puts the magnetic metals Cr, Fe and Co too low in energy beside many of their compounds, so one that has been made can seem unstable, most of all where that element is among its competing phases. In our tests, the formation energies of CoSb, Co₂P, Zr₂Co, HfCo₂, FeGe, FeSi and Cr₃Si lay about 0.1 to 0.2 eV per atom above measured ones, but those of Pt's alloys with Cr or Fe (CrPt₃, FePt, FePt₃ and Fe₃Pt) lay about as far below.", "r²SCAN can give a metal moments that are too large, or that the real one lacks, and can choose the wrong order."], "structure": {"cell": {"a": 3.998, "c": 17.175}, "sites": [["Fe", "3a", 0, 0, 0], ["Fe", "3a", 0, 0, 0.1455], ["Fe", "3a", 0, 0, 0.4288], ["Co", "3a", 0, 0, 0.2866], ["Co", "3a", 0, 0, 0.5712], ["Co", "3a", 0, 0, 0.7144], ["Co", "3a", 0, 0, 0.8584]], "relaxed_in": "r²SCAN", "before_relaxation": {"source": "a calculated one from the Alexandria database", "space_group": "R3m", "cell": {"a": 4.008, "c": 17.16}, "sites": [["Fe", "3a", 0, 0, 0], ["Fe", "3a", 0, 0, 0.1445], ["Fe", "3a", 0, 0, 0.4292], ["Co", "3a", 0, 0, 0.2869], ["Co", "3a", 0, 0, 0.5704], ["Co", "3a", 0, 0, 0.7142], ["Co", "3a", 0, 0, 0.8586]]}}, "values": {"formation_energy_eV_per_atom": -0.115, "energy_above_hull_meV_per_atom": 74, "cohesive_energy_eV_per_atom": 4.82, "band_gap_eV": 0.0, "states_at_fermi_level_per_eV_per_atom": 0.73, "unenhanced_sommerfeld_coefficient_mJ_per_K2_per_mol_of_atoms": 1.72, "density_g_per_cm3": 8.45, "volume_Å3_per_atom": 11.32, "magnetic_order": "ferromagnetic", "kind_of_order_is_decided_in_this_method": true, "net_moment_μB_per_formula_unit": 15.98, "dimensions_of_bonding": 3, "is_polar": true, "nearest_neighbours_Å": {"Fe–Co": 2.42, "Co–Co": 2.44}, "neighbours": {"Fe1": "10 Co (7 at 2.43 to 2.45 and 3 at 2.83 Å) and 4 Fe (1 at 2.50 and 3 at 2.83 Å)", "Fe2": "10 Co (4 at 2.42 to 2.44 and 6 at 2.80 to 2.85 Å) and 4 Fe (3 at 2.46 and 1 at 2.50 Å)", "Fe3": "8 Co (1 at 2.44, 4 at 2.45 and 3 at 2.84 Å) and 6 Fe (3 at 2.46 and 3 at 2.83 Å)", "Co1": "5 Fe (1 at 2.42 and 4 at 2.44 Å) and 9 Co (3 at 2.46, 3 at 2.82 and 3 at 2.83 Å)", "Co2": "7 Co (3 at 2.44 and 4 at 2.46 Å) and 7 Fe (1 at 2.45, 3 at 2.80 and 3 at 2.83 Å)", "Co3": "9 Fe (6 at 2.45 and 3 at 2.85 Å) and 5 Co (1 at 2.46, 1 at 2.47 and 3 at 2.82 Å)", "Co4": "7 Fe (1 at 2.43, 3 at 2.44 and 3 at 2.84 Å) and 7 Co (3 at 2.44, 1 at 2.47 and 3 at 2.83 Å)"}, "lowest_mixture_of_other_formulas": [{"formula": "Fe2Co3", "space_group": "I4/mmm", "share_of_atoms": 0.714, "formation_energy_eV_per_atom": -0.176, "structure_is_from": "Alexandria"}, {"formula": "FeCo", "space_group": "Pm-3m", "share_of_atoms": 0.286, "formation_energy_eV_per_atom": -0.219, "structure_is_from": "the Materials Project"}], "energy_above_that_mixture_meV_per_atom": 73}, "notes_on_the_results": {"notes": ["The crystal lies 74 meV per atom above another structure of this formula, one from Alexandria in space group I4/mmm. That structure has a formation energy of −0.189 eV per atom and 11.3 Å³ per atom, and is listed with 7 atoms in its primitive cell. On its own mesh of k-points, that structure's gap is zero in r²SCAN."]}, "run_times": {"relaxation_and_ground_state": ["The learned potential PET-OMat, first guess at the structure, which DFT may not use (7 atoms): 12 s on 4 vCPUs (AMD EPYC).", "r²SCAN single point, 30 runs (7 atoms): from 8 s (675 k-points, light settings) to 57 s (675 k-points, spin-polarised, light settings) on 4 vCPUs (Intel Xeon), summing to 14 min.", "r²SCAN single point, 24 runs (spin-polarised): from 10 s (14 atoms, 392 k-points, light settings) to 80 s (28 atoms, 216 k-points, light settings) on 16 vCPUs (Intel Xeon), summing to 8.0 min.", "r²SCAN relaxation, 4 runs (spin-polarised): from 20 s (7 atoms, 500 k-points, 6 steps) to 1.9 min (28 atoms, 120 k-points, 7 steps) on 16 vCPUs (Intel Xeon), summing to 3.5 min.", "r²SCAN single point (7 atoms, 675 k-points, spin-polarised, light settings): 68 s on 4 vCPUs (Intel Xeon).", "r²SCAN single point with band energies (7 atoms, 1,323 k-points, bands at 266 k-points, spin-polarised): 22 s on 16 vCPUs (Intel Xeon).", "Together these used 4.2 vCPU-hours."]}}